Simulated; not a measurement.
{"formula": "TaVCr4", "space_group": "F-43m", "property": "optical response and colour of a metal", "method": {"name": "r²SCAN", "program": "dft", "known_error": "In our tests on 21 metals, its reflectance near 633 nm missed the measured one by 4 percentage points in the median, but by 19 to 28 in copper, TiN and AuAl₂, and in an earlier test by 38 in VN."}, "notes": ["The spectrum is that of independent particles, without local fields or spin–orbit coupling. The free electrons' damping isn't calculated, but taken as 0.1 eV. The transitions between bands are smeared by 0.1 eV, and their lifetimes, which would smooth peaks and dips, are left out.", "A reflectance is a flat surface's at normal incidence, and the colour is that of its mirror reflection in daylight. They and ε are means over polarisations. The film is free-standing and has that mean ε, and the sunlight is AM1.5G. The sphere is far smaller than the wavelength, and a value for a range is a mean over photon energy.", "The lowest plasmon is taken as the first energy at which ε₁ rises through zero with an ε₂ under 2, or under 5 if that zero is sharp. The strongest peak of energy loss can lie far higher. Over 8 eV ε₁ often grazes zero, so the plasmon can be many eV wide, and another zero could have counted. Its energy hasn't been tested against measurement.", "The remaining notes are on the crystal's structure and ground state.", "r²SCAN puts the magnetic metals Cr, Fe and Co too low in energy beside many of their compounds, so one that has been made can seem unstable, most of all where that element is among its competing phases."], "values": {"unscreened_plasma_energy_of_free_electrons_eV": 3.95, "lowest_plasmon_eV": 10.42, "interband_onset_eV": null, "reflectance_percent": {"450 nm": 61, "550 nm": 68, "633 nm": 66, "650 nm": 67}, "permittivity_at_633_nm": {"ε1": 7.4, "ε2": 53}, "interband_ε2": {"0.5 eV": 60, "0.75 eV": 36, "1 eV": 28, "1.25 eV": 32, "1.5 eV": 38, "2 eV": 52, "3 eV": 27, "5 eV": 13}, "colour_CIELAB": {"L*": 86, "a*": -3, "b*": 5, "C*": 5}, "sunlight_absorbed_by_an_opaque_piece_percent": 37, "daylight_through_a_10_nm_film_percent": 8, "absorption_of_a_small_sphere_in_water_um2_per_um3": {"400 to 700 nm": 7.6, "700 to 1350 nm": 2.4}, "mean_interband_ε2_from_800_to_2500_nm": 36}, "structure": {"cell": {"a": 6.784}, "sites": [["Ta", "4a", 0, 0, 0], ["V", "4c", 0.25, 0.25, 0.25], ["Cr", "16e", 0.6247, 0.6247, 0.6247]], "relaxed_in": "r²SCAN", "starting_structure": "a calculated one from the Alexandria database"}, "ground_state": {"method": "r²SCAN", "program": "dft", "energy_above_hull_meV_per_atom": 205, "magnetic_order": "none"}, "notes_on_the_results": {"notes": ["The mean ε₁ first rises through zero at 0.76 eV, but with an ε₂ of 39 that is too damped to count as a plasmon. The lowest zero that is sharp, or has little loss, is the plasmon at 10.42 eV.", "Up to 8 eV, the mean ε₂ of the transitions between bands has a local peak of 57 at 1.9 eV. It is already over 1 at 0.3 eV, the lowest energy that is looked at, so no onset is given. A clear window, in which it stays under 1 just above the plasmon, is looked for only where the plasmon lies under 5 eV.", "Between 0.5 and 5 eV, a small sphere of it in water absorbs with its most prominent peak at 4.52 eV, where its cross-section for each volume is 29 μm² per μm³ and ε is −6.4 + 16i. The sphere's plasmon needs ε₁ near −3.5 and a small ε₂."]}, "run_times": {"this_property": ["r²SCAN single point with independent-particle optics (6 atoms, 9×9×9 k-mesh, 98 bands, k·p interpolation between the k-points): 54 s on 4 vCPUs (Intel Xeon)."]}}